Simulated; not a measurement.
{"formula": "C7H8O2S2", "space_group": "P2_1/c", "property": "relaxed structure and formation energy", "method": {"name": "r²SCAN+rVV10", "program": "dft", "known_error": "On molecular and organic crystals with hydrogen in our tests, none with a Hubbard U, it put 14 formation energies 0.1 eV per atom below their measured enthalpies, and made volumes 5% too small, on average. Its competing phases and elements may have used any of our builds. Put on one zero, their energies agreed within 0.13 meV per atom in nine of ten, but about one magnetic run in fifty ended in another state."}, "notes": ["The hull is built from a list of measured and predicted phases of these elements, in the same method. Most of those were relaxed by a learned potential and then loosely by DFT, which in a few left the potential's cell as it was.", "The formation energy leaves out zero-point energy, which matters with so much hydrogen.", "The cohesive energy is relative to free atoms, and not to free molecules.", "An organic compound can lie far above the hull and still keep, since its bonds change only over high barriers.", "The groups are judged by their atoms' distances, and leave out bonds to metals.", "A label such as C1 counts that element's sites, in the structure's order.", "The formation energy is relative to graphite, H₂ molecules, O₂ molecules and orthorhombic S₈.", "Our list of phases has no other structure of this formula, so none was compared.", "In a crystal of molecules, the gap in r²SCAN+rVV10 was typically 35 to 45% narrower than by G₀W₀ in our tests."], "structure": {"cell": {"a": 6.675, "b": 10.599, "c": 10.913, "beta": 106.32}, "sites": [["C", "4e", 0.0227, 0.2106, 0.0528], ["C", "4e", 0.0652, 0.1769, 0.4892], ["C", "4e", 0.0529, 0.6248, 0.1194], ["C", "4e", 0.1214, 0.6194, 0.4872], ["C", "4e", 0.2397, 0.678, 0.725], ["C", "4e", 0.2504, 0.6794, 0.2022], ["C", "4e", 0.2744, 0.6037, 0.6145], ["H", "4e", 0.0044, 0.5354, 0.1504], ["H", "4e", 0.1249, 0.1997, 0.1492], ["H", "4e", 0.0854, 0.6564, 0.7357], ["H", "4e", 0.1285, 0.5451, 0.4201], ["H", "4e", 0.2046, 0.1261, 0.541], ["H", "4e", 0.3037, 0.5038, 0.6379], ["H", "4e", 0.2971, 0.6313, 0.2936], ["H", "4e", 0.3565, 0.6518, 0.8135], ["O", "4e", 0.3085, 0.1119, 0.7876], ["O", "4e", 0.4423, 0.1417, 0.0206], ["S", "4e", 0.4711, 0.1595, 0.8953], ["S", "4e", 0.4658, 0.647, 0.1295]], "relaxed_in": "r²SCAN+rVV10", "before_relaxation": {"source": "a measured one from the Crystallography Open Database", "space_group": "P2_1/c", "cell": {"a": 6.824, "b": 10.803, "c": 11.255, "beta": 107.06}, "sites": [["C", "4e", 0.0108, 0.2123, 0.0493], ["C", "4e", 0.0495, 0.1775, 0.485], ["C", "4e", 0.0677, 0.6293, 0.1206], ["C", "4e", 0.1279, 0.6222, 0.4877], ["C", "4e", 0.2472, 0.675, 0.7203], ["C", "4e", 0.2615, 0.6848, 0.2015], ["C", "4e", 0.2812, 0.6046, 0.6116], ["H", "4e", 0.035, 0.553, 0.154], ["H", "4e", 0.1, 0.205, 0.138], ["H", "4e", 0.116, 0.656, 0.728], ["H", "4e", 0.134, 0.553, 0.43], ["H", "4e", 0.17, 0.131, 0.526], ["H", "4e", 0.306, 0.517, 0.63], ["H", "4e", 0.312, 0.642, 0.281], ["H", "4e", 0.352, 0.649, 0.799], ["O", "4e", 0.3137, 0.1118, 0.7902], ["O", "4e", 0.4405, 0.1454, 0.0142], ["S", "4e", 0.4708, 0.1602, 0.8944], ["S", "4e", 0.4712, 0.6532, 0.1326]]}}, "values": {"formation_energy_eV_per_atom": -0.165, "energy_above_hull_meV_per_atom": 240, "cohesive_energy_eV_per_atom": 4.61, "band_gap_eV": 2.7, "gap_is_direct": false, "least_direct_gap_eV": 2.8, "density_g_per_cm3": 1.69, "volume_Å3_per_atom": 9.75, "magnetic_order": "none", "covalent_groups_of_non_metals_per_formula_unit": {"C7H8O2S2": 1}, "dimensions_of_bonding": 0, "is_polar": false, "nearest_neighbours_Å": {"C–H": 1.09, "O–S": 1.45, "C–S": 1.83}, "neighbours": {"C1, C2, C3 and C4": "1 H at 1.09 Å and 2 C at 1.34 to 1.49 Å (C–C–C 125 to 131°)", "C5": "2 H at 1.09 Å (108° apart) and 2 C at 1.51 and 1.54 Å (C–C–C 111°)", "C6 and C7": "1 H at 1.09 Å, 2 C at 1.48 to 1.54 Å (C–C–C 114 to 118°) and 1 S at 1.83 to 1.86 Å", "H1, H2, H3, H4, H5, H6, H7 and H8": "1 C at 1.09 Å", "O1 and O2": "1 S at 1.45 Å", "S1": "2 O at 1.45 Å (117° apart), 1 C at 1.83 Å and 1 S at 2.13 Å", "S2": "1 C at 1.86 Å and 1 S at 2.13 Å (C–S–S 95°)"}, "lowest_mixture_of_other_formulas": [{"formula": "H2O", "space_group": "R-3", "share_of_atoms": 0.316, "formation_energy_eV_per_atom": -1.067, "structure_is_from": "the Materials Project"}, {"formula": "C", "share_of_atoms": 0.316}, {"formula": "CH4", "space_group": "I-43m", "share_of_atoms": 0.263, "formation_energy_eV_per_atom": -0.258, "structure_is_from": "the Materials Project"}, {"formula": "S", "share_of_atoms": 0.105}], "energy_above_that_mixture_meV_per_atom": 240}, "measured": ["Measured at 298 K: a = 6.824 Å, b = 10.803 Å, c = 11.255 Å and β = 107.06° (Ishii et al., Organic letters, 2004; COD 1507059). The relaxed volume is 6.6% smaller. In the measured cell, the relaxed fractional coordinates put every atom but H within 0.11 Å of its measured place, and every H within 0.28 Å. A measured place of H is often rough, above all where it was found with X-rays, which hardly see H and put it too near the atom that it is bonded to."], "notes_on_the_results": {"notes": ["DFT reaches this structure both by itself and after a learned potential has taken the relaxation's first steps. No distortion of lower symmetry was looked for, except any that an order of spins or orbitals brings, so the crystal may be unstable against one.", "Its volume ends 7% smaller than in the measured structure from which it began. The calculation leaves out thermal and zero-point expansion.", "The strongest bonds, judged by their lengths, form separate C₇H₈O₂S₂ groups, and the shortest contact between those is H–H at 2.21 Å. Between atoms other than H it is C–O at 3.01 Å.", "No moments survive from a start with parallel spins.", "The band gap is indirect, from Γ to the zone-boundary point k = (0, 0.5, 0). At their nearest, the two edges' k-points lie 0.30 Å⁻¹ apart. The least direct gap lies at a point near k = (0, 0.17, 0). Here k is in the reciprocal axes of the conventional cell."]}, "run_times": {"relaxation_and_ground_state": ["The learned potential PET-MAD, first guess at the structure, which DFT may not use (76 atoms): 25 s on 4 vCPUs (Intel Xeon).", "r²SCAN+rVV10 single point, 2 runs (76 atoms, spin-polarised): 14 s (16 k-points) and 18 s (12 k-points) on 16 vCPUs (AMD EPYC).", "r²SCAN+rVV10 relaxation, 5 runs (76 atoms): from 16 s (16 k-points, 2 steps) to 31 s (12 k-points, 15 steps) on 16 vCPUs, summing to 1.8 min.", "r²SCAN+rVV10 single point with band energies, 2 runs (76 atoms, 16 k-points): 18 s (bands at 34 k-points) and 43 s (bands at 47 k-points) on 16 vCPUs (AMD EPYC).", "Together these used 55 vCPU-minutes."]}}